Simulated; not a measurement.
{"formula": "Cr6Rh5Pt", "space_group": "Immm", "property": "Bader charges", "method": {"name": "r²SCAN, with Bader's analysis of the density", "program": "our DFT code", "known_error": "In our tests on over 100 crystals, our DFT code's and VASP's mean charges of an element differed by 0.01 e in the median, and by about 0.3 e at most, in perchlorates, where our DFT code's match a calculation with all the electrons."}, "notes": ["Sites are numbered by element in the order of the structure's list, and are given only where an element's atoms differ by 0.05 e or more.", "A Bader charge is not an oxidation state: in a salt it's usually smaller, and in an alloy it also counts how the atoms share the space.", "Our own script averages the atoms' charges, and gives any maximum of the density on a bond between two like atoms of a non-metal or metalloid to those atoms.", "Electrons between the atoms, as in an electride, count as an atom's unless the density has a maximum there.", "The values leave out spin–orbit coupling.", "The remaining notes are on the crystal's structure and ground state.", "r²SCAN puts the magnetic metals Cr, Fe and Co too low in energy beside many of their compounds, so one that has been made can seem unstable, most of all where that element is among its competing phases.", "r²SCAN can give a metal moments that are too large, or that the real one lacks, and can choose the wrong order.", "r²SCAN's large moments on Cr made several metals' volumes over 5% too large in our tests."], "values": {"mean_charges_e": {"Cr": 0.84, "Rh": -0.77, "Pt": -1.15}, "charges_of_unlike_sites_e": {"Rh1": -0.82, "Rh2": -0.8, "Rh3": -0.72}, "mean_basin_volumes_Å3": {"Cr": 10.4, "Rh": 16.7, "Pt": 18.9}}, "structure": {"cell": {"a": 3.852, "b": 7.393, "c": 11.566}, "sites": [["Cr", "4g", 0, 0.2467, 0], ["Cr", "8l", 0, 0.2519, 0.3326], ["Rh", "2b", 0, 0.5, 0.5], ["Rh", "4i", 0, 0, 0.1672], ["Rh", "4j", 0.5, 0, 0.3324], ["Pt", "2c", 0.5, 0.5, 0]], "relaxed_in": "r²SCAN", "starting_structure": "a calculated one from the Alexandria database"}, "ground_state": {"method": "r²SCAN", "program": "our DFT code", "energy_above_hull_meV_per_atom": 5, "magnetic_order": "antiferromagnetic"}, "run_times": {"this_property": ["Our DFT code, r²SCAN single point with Bader charges (24 atoms, 270 k-points, spin-polarised): 61 s on 16 vCPUs (AMD EPYC)."]}}